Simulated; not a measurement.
{"formula": "TiNb6Rh", "space_group": "Cmmm", "property": "relaxed structure and formation energy", "method": {"name": "r²SCAN", "program": "dft", "known_error": "On alloys and other crystals with few anions or none in our tests, it missed measured formation enthalpies by 0.05 eV per atom and volumes by 1.5% on average. Its competing phases and elements may have used any of our builds. Put on one zero, their energies agreed within 0.13 meV per atom in nine of ten, but about one magnetic run in fifty ended in another state."}, "notes": ["A learned potential took the relaxation's first steps, and DFT finished it. No distortion of lower symmetry was looked for, except any that an order of spins or orbitals brings, so the crystal may be unstable against one.", "The hull is built from a list of measured and predicted phases of these elements, in the same method. Most of those were relaxed by a learned potential and then loosely by DFT, which in a few left the potential's cell as it was.", "In our tests the cohesive energies of 22 transition metals missed by 0.4 eV per atom on average, and a compound carries its elements' errors in proportion.", "The states at the Fermi level are averaged over about 0.1 eV.", "A label such as Nb1 counts that element's sites, in the structure's order.", "The formation energy is relative to ω-Ti (lower in r²SCAN than its usual form), bcc Nb and fcc Rh.", "Our list of phases has no other structure of this formula, so none was compared."], "caution": "Some of these results are doubtful; see the notes after them.", "structure": {"cell": {"a": 6.545, "b": 9.119, "c": 4.606}, "sites": [["Ti", "2a", 0, 0, 0], ["Nb", "4e", 0.25, 0.25, 0], ["Nb", "4h", 0.2529, 0, 0.5], ["Nb", "4j", 0, 0.246, 0.5], ["Rh", "2b", 0.5, 0, 0]], "relaxed_in": "r²SCAN", "before_relaxation": {"source": "a calculated one from the Alexandria database", "space_group": "Cmmm", "cell": {"a": 6.573, "b": 9.183, "c": 4.632}, "sites": [["Ti", "2a", 0, 0, 0], ["Nb", "4e", 0.25, 0.25, 0], ["Nb", "4h", 0.2524, 0, 0.5], ["Nb", "4j", 0, 0.246, 0.5], ["Rh", "2b", 0.5, 0, 0]]}}, "values": {"formation_energy_eV_per_atom": -0.136, "energy_above_hull_meV_per_atom": 78, "cohesive_energy_eV_per_atom": 6.23, "band_gap_eV": 0.0, "states_at_fermi_level_per_eV_per_atom": 1.03, "unenhanced_sommerfeld_coefficient_mJ_per_K2_per_mol_of_atoms": 2.42, "density_g_per_cm3": 8.55, "volume_Å3_per_atom": 17.18, "magnetic_order": "ferromagnetic", "kind_of_order_is_decided_in_this_method": false, "net_moment_μB_per_formula_unit": 0.78, "dimensions_of_bonding": 3, "is_polar": false, "nearest_neighbours_Å": {"Nb–Nb": 2.79, "Nb–Rh": 2.81, "Ti–Nb": 2.81}, "neighbours": {"Ti": "12 Nb (4 at 2.81, 4 at 2.84 and 4 at 3.22 Å) and 2 Rh at 3.27 Å", "Nb1": "2 Ti at 2.81 Å, 2 Rh at 2.81 Å and 10 Nb (4 at 2.83, 4 at 3.24 and 2 at 3.27 Å)", "Nb2": "10 Nb (4 at 2.79 to 2.82 and 6 at 3.23 to 3.31 Å), 2 Rh at 2.81 Å and 2 Ti at 2.84 Å", "Nb3": "10 Nb (8 at 2.79 to 2.83 and 2 at 3.27 Å), 2 Ti at 3.22 Å and 2 Rh at 3.27 Å", "Rh": "12 Nb (8 at 2.81 and 4 at 3.27 Å) and 2 Ti at 3.27 Å"}, "lowest_mixture_of_other_formulas": [{"formula": "Nb15Rh", "space_group": "Pm-3m", "share_of_atoms": 0.571, "formation_energy_eV_per_atom": -0.09, "structure_is_by_analogy": true}, {"formula": "Nb8Rh", "space_group": "I4/mmm", "share_of_atoms": 0.241, "formation_energy_eV_per_atom": -0.157, "structure_is_from": "OQMD"}, {"formula": "Ti2Rh", "space_group": "I4/mmm", "share_of_atoms": 0.188, "formation_energy_eV_per_atom": -0.667, "structure_is_from": "the Materials Project"}], "energy_above_that_mixture_meV_per_atom": 78}, "notes_on_the_results": {"notes": ["The magnetic order is undecided, since the lowest states are too close to rank with confidence. DFT often gives a metal weak moments that the real one lacks, so this one's may not be real."]}, "run_times": {"relaxation_and_ground_state": ["The learned potential PET-MAD, first guess at the structure, which DFT may not use (8 atoms): 11 s on 4 vCPUs (AMD EPYC).", "r²SCAN single point, 6 runs (8 atoms): from 18 s (240 k-points, light settings) to 41 s (240 k-points, spin-polarised, light settings) on 4 vCPUs (Intel Xeon), summing to 2.9 min.", "r²SCAN single point, 4 runs (spin-polarised): from 22 s (16 atoms, 120 k-points, light settings) to 59 s (16 atoms, 336 k-points) on 16 vCPUs (Intel Xeon), summing to 2.6 min.", "r²SCAN relaxation, 4 runs (spin-polarised): from 15 s (8 atoms, 256 k-points, 6 steps) to 3.6 min (16 atoms, 336 k-points, 5 steps) on 16 vCPUs, summing to 6.7 min.", "r²SCAN single point, 3 runs (16 atoms, spin-polarised, light settings): from 46 s (128 k-points) to 93 s (120 k-points) on 16 vCPUs (Intel Xeon), summing to 3.4 min.", "r²SCAN single point with band energies (8 atoms, 672 k-points, bands at 260 k-points, spin-polarised): 25 s on 16 vCPUs (Intel Xeon).", "Together these used 3.7 vCPU-hours."]}}